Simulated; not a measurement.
{"formula": "Sc2TeSe2", "space_group": "Immm", "property": "point defect", "of": {"defect": "F on Se's site"}, "method": {"name": "r²SCAN+rVV10 supercell at one k-point, searched from several starting structures in PBEsol, corrected for its size, and set against HSE06's band edges", "program": "VASP 6.6.1, with our DFT code for the band edges and the permittivity, and pydefect 0.10.1 for the correction"}, "notes": ["Charges from +1 to −1 were calculated, in a supercell of 50 atoms whose images lie 11.4 Å apart. There, at one mean-value k-point, away from Γ, VASP relaxed ten defect structures with PBEsol, and then, with r²SCAN+rVV10, the best at each charge that the defect held. A relaxation stops, often at its first step in the second functional, once it is predicted to gain under 4 meV more in the first or 8 meV in the second, and that gain is counted. One that runs out of steps may have up to 50 meV left. The size correction (after Kumagai and Oba) uses a static permittivity of 17 to 25 by axis.", "F₂ is taken as no richer than at 1000 K and 1 bar, and all else is at 0 K.", "Only the nearest neighbours are listed, so longer bonds may be left out.", "The remaining notes are on the crystal's structure and ground state.", "Without spin–orbit coupling, a narrow gap in r²SCAN+rVV10 of a compound of Sb, Te, Hg or Tl can be too wide as well as too narrow.", "With spin–orbit coupling a gap in r²SCAN+rVV10 is usually too narrow, so it needn't be nearer the real one than the gap without."], "caution": "Some of these results are doubtful; see the notes after them.", "structure": {"cell": {"a": 3.96, "b": 5.354, "c": 12.522}, "sites": [["Sc", "4i", 0, 0, 0.1687], ["Te", "2b", 0, 0.5, 0.5], ["Se", "4j", 0.5, 0, 0.3142]], "relaxed_in": "r²SCAN+rVV10", "starting_structure": "a calculated one, made by putting other elements into a structure from the Materials Project or the Crystallography Open Database and relaxing it with the learned potential PET-OMat"}, "values": {"host_band_gap_eV": 1.34, "stable_charges": [1, 0], "transition_levels": [{"charges": "+1/0", "above_valence_band_eV": 1.32, "below_conduction_band_eV": 0.02, "kind": "shallow donor"}], "formation_energy_with_fermi_level_at_valence_band_top_eV": {"+1": 0.26, "0": 1.58}, "formation_energy_with_fermi_level_in_mid_gap_eV": 0.93, "growth_for_these_energies": {"favours_the_defect": "most", "chemical_potentials_from_elements_at_0_K_eV": {"F": -5.02, "Se": -1.92}, "in_equilibrium_with": ["the phases into which the crystal would decompose, in its place", "solid Sc₂Se₃ from the Materials Project", "solid ScF₃ from the Materials Project", "solid Sc₃Se₄ (structure by analogy)"]}}, "ground_state": {"method": "r²SCAN+rVV10", "program": "our DFT code", "energy_above_hull_meV_per_atom": 33, "magnetic_order": "none"}, "notes_on_the_results": {"notes": ["Aligned by the mean electrostatic potential, HSE06's valence-band top lies 0.16 eV below r²SCAN+rVV10's, and its conduction-band bottom 0.26 eV above r²SCAN+rVV10's, whose gap is 0.91 eV with the supercell's settings. These values leave out spin–orbit coupling, which narrows the ground state's gap by 0.15 eV. Unless it is said below, a deep level stays put while those edges move, so its depth changes by that edge's shift.", "The level (+1/0) is shallow: no deeper state of its electron was found by a search that began in PBEsol, and a hydrogen-like model with a calculated band mass of 0.57 free-electron masses binds it by roughly 0.018 eV.", "At a charge of +1, it has 2 Sc at 2.15 Å, where Se had 4 Sc at 2.69 Å (of which 2 Sc are now 3.04 to 3.11 Å away), and lies 0.8 Å off the site.", "These energies put the crystal 33 meV per atom above its competing phases of other formulas, so it is taken as level with them, which narrows the chemical potentials' range or fixes them.", "At a charge of −1 the extra electrons spread widely from each of the search's usual starting structures that settled in PBEsol, whose conduction band lies too low. So four distorted starting structures were relaxed again at a k-point where that band lies 0.24 eV higher. None gave a settled structure with those electrons localised in the gap. A DX centre isn't ruled out."], "on_the_method": {"known_error": "Twenty donors' levels were 0.15 eV from measured ones on average, but the seven deeper than 0.1 eV were 0.4 off and the worst 1.4; formation energies were 0.5 eV off for Schottky and Frenkel pairs, nearly all in halides, and a like calculation of neutral oxygen vacancies was 0.8 eV off."}}, "run_times": {"this_property": ["Our DFT code, r²SCAN single point, 2 runs (5 atoms): 7 s (72 k-points) and 12 s (320 k-points) on 4 vCPUs (AMD EPYC).", "Our DFT code, r²SCAN single point with band energies, 2 runs (5 atoms, 72 k-points): 8 s (bands at 28 k-points) and 10 s (bands at 78 k-points) on 4 vCPUs (AMD EPYC).", "Our DFT code, HSE06 single point with band energies (5 atoms, 135 k-points, bands at 6 k-points): 76 s on 16 vCPUs (AMD EPYC).", "Our DFT code, r²SCAN single point with band energies (5 atoms, 144 k-points, bands at 4 k-points): 7 s on 4 vCPUs (AMD EPYC).", "Our DFT code, r²SCAN DFPT Γ-point phonons, permittivity and Born charges with their ground state (5 atoms, 135 k-points, further k-points of its own for the field's response): 27 s on 16 vCPUs (AMD EPYC).", "pydefect, finite-size charge corrections, 9 runs: 2 to 4 s each on 4 vCPUs (AMD EPYC), summing to 26 s.", "Its runs, timed or not, include those on the perfect crystal, and any on an element, but not those behind its hull of competing phases."]}}